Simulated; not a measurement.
{"formula": "CuGaZrSe3", "space_group": "Cmcm", "property": "relaxed structure and formation energy", "method": {"name": "r²SCAN", "program": "dft", "known_error": "On compounds other than oxides and halides in our tests, it missed measured formation enthalpies by 0.06 eV per atom and volumes by 1.6% on average. Its competing phases and elements may have used any of our builds. Put on one zero, their energies agreed within 0.13 meV per atom in nine of ten, but about one magnetic run in fifty ended in another state."}, "notes": ["A learned potential took the relaxation's first steps, and DFT finished it. No distortion of lower symmetry was looked for, except any that an order of spins or orbitals brings, so the crystal may be unstable against one.", "The hull is built from a list of measured and predicted phases of these elements, in the same method. Most of those were relaxed by a learned potential and then loosely by DFT, which in a few left the potential's cell as it was.", "In our tests the cohesive energies of 22 transition metals missed by 0.4 eV per atom on average, and a compound carries its elements' errors in proportion.", "A label such as Se1 counts that element's sites, in the structure's order.", "Our list of phases has no other structure of this formula, so none was compared.", "r²SCAN puts Cu's and Ag's filled d levels too high, so such a compound's gap is typically 0.6 to 1.1 eV too narrow, and can close."], "caution": "Some of these results are doubtful; see the notes after them.", "values": {"formation_energy_eV_per_atom": -0.884, "energy_above_hull_meV_per_atom": 135, "cohesive_energy_eV_per_atom": 4.22, "band_gap_eV": 0.59, "gap_is_direct": true, "least_direct_gap_eV": 0.59, "density_g_per_cm3": 5.78, "volume_Å3_per_atom": 22.1, "magnetic_order": "none", "dimensions_of_bonding": 3, "is_polar": false, "nearest_neighbours_Å": {"Cu–Se": 2.4, "Zr–Se": 2.72, "Ga–Se": 3.09}, "neighbours": {"Cu": "4 Se (2 at 2.40 and 2 at 2.44 Å) and 4 Zr at 3.20 Å [CuSe₄ tetrahedron, angles 103 to 111°]", "Ga": "8 Se (2 at 3.09, 4 at 3.13 and 2 at 3.51 Å) and 2 Cu at 3.49 Å", "Zr": "6 Se (4 at 2.72 and 2 at 2.74 Å) and 4 Cu at 3.20 Å [ZrSe₆ octahedron, angles 86 to 94°]", "Se1": "2 Cu at 2.44 Å (103° apart), 2 Zr at 2.74 Å and 2 Ga at 3.09 Å", "Se2": "1 Cu at 2.40 Å, 2 Zr at 2.72 Å and 3 Ga (2 at 3.13 and 1 at 3.51 Å)"}, "shortest_distances_of_other_pairs_Å": {"Cu–Cu": 3.83, "Ga–Ga": 3.83, "Zr–Zr": 3.83}, "lowest_mixture_of_other_formulas": [{"formula": "ZrSe2", "space_group": "P-3m1", "share_of_atoms": 0.5, "formation_energy_eV_per_atom": -1.577, "structure_is_from": "the Materials Project"}, {"formula": "GaSe", "space_group": "P6_3/mmc", "share_of_atoms": 0.333, "formation_energy_eV_per_atom": -0.693, "structure_is_from": "the Materials Project"}, {"formula": "Cu", "share_of_atoms": 0.167}], "energy_above_that_mixture_meV_per_atom": 135}, "structure": {"cell": {"a": 3.827, "b": 13.729, "c": 10.093}, "sites": [["Cu", "4c", 0, 0.4672, 0.25], ["Ga", "4c", 0, 0.7546, 0.25], ["Zr", "4a", 0, 0, 0], ["Se", "4c", 0, 0.0774, 0.25], ["Se", "8f", 0, 0.3658, 0.0568]], "relaxed_in": "r²SCAN", "before_relaxation": {"source": "a calculated one from the Alexandria database", "space_group": "Cmcm", "cell": {"a": 3.828, "b": 13.875, "c": 10.105}, "sites": [["Cu", "4c", 0, 0.468, 0.25], ["Ga", "4c", 0, 0.7593, 0.25], ["Zr", "4a", 0, 0, 0], ["Se", "4c", 0, 0.0791, 0.25], ["Se", "8f", 0, 0.3651, 0.0563]]}}, "notes_on_the_results": {"notes": ["With a gap as narrow as this crystal's, r²SCAN can put the wrong valley lowest, as it does in Ge.", "Through its 4 Se, Cu shares edges with 3 Ga and 4 Zr, and corners with 2 Cu (Cu–Se–Cu 103°) and 4 Ga. Through its 8 Se, Ga shares faces with 2 Ga, edges with 3 Cu, 4 Ga and 6 Zr, and corners with 4 Cu and 4 Zr. Through its 6 Se, Zr shares edges with 4 Cu, 6 Ga and 2 Zr, and corners with 4 Ga and 2 Zr (Zr–Se–Zr 134°).", "The formation energy is relative to fcc Cu, α-Ga, ω-Zr (lower in r²SCAN than its usual form) and trigonal Se.", "No moments survive from a start with parallel spins.", "The band gap is direct, at Γ. The conduction bands are as low at the zone-boundary point k = (0, 1, 0.5), to within 0.01 eV. Here k is in the reciprocal axes of the conventional cell."]}, "run_times": {"relaxation_and_ground_state": ["The learned potential PET-MAD, first guess at the structure, which DFT may not use (12 atoms): 12 s on 4 vCPUs (AMD EPYC).", "r²SCAN single point, 2 runs (12 atoms): 16 s (48 k-points, spin-polarised) and 20 s (192 k-points) on 4 vCPUs (AMD EPYC).", "r²SCAN relaxation, 2 runs (12 atoms): 14 s (96 k-points, 6 steps) and 15 s (160 k-points, 2 steps) on 16 vCPUs (AMD EPYC).", "r²SCAN single point with band energies (12 atoms, 96 k-points, bands at 99 k-points): 10 s on 16 vCPUs (AMD EPYC).", "r²SCAN single point with band energies (12 atoms, 96 k-points, bands at 22 k-points): 15 s on 4 vCPUs (AMD EPYC).", "Together these used 15 vCPU-minutes."]}}